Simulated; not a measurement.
{"formula": "GaAlO3", "space_group": "R32", "property": "lattice thermal conductivity", "of": {"temperature_K": 600}, "method": {"name": "the phonons' Boltzmann equation with three-phonon, four-phonon and isotope scattering, and wave-like tunnelling between branches, on forces from r²SCAN", "program": "The DFT code, phono3py 4.13 and FourPhonon 1.3, with our own scripts for the force constants", "known_error": "In our test of r²SCAN near 300 K on 44 crystals that are bonded in three dimensions, it lay typically 13% above single crystals' measured values and 50% above polycrystals', and one in ten was off by a factor of 2."}, "notes": ["The conductivity is the ordered model's. Scattering by disorder is left out, so the disordered alloy's may be several times lower, above all where it mixes unlike masses.", "The conductivity is a mean over directions, for the perfect lattice as it is at 0 K, whether or not that survives to this temperature.", "The force constants were fitted to the forces in 142 randomly displaced supercells, with Born charges found by perturbation theory with r²SCAN.", "The strongest bonds set the cubic forces' share, which says little of a loosely held atom.", "The carriers' medians are weighted by the heat that each mode carries, and that of the free path needn't be the product of the other two. These medians follow whichever modes still carry the heat, so more scattering can raise them.", "Branches are counted from the lowest at each wavevector.", "The phonons' mesh has 1,089 wavevectors, and a listed mode's share of the heat is that of all its equivalent wavevectors together. The modes nearest Γ also stand for the longer waves that the mesh misses, so their shares, and those of the lowest frequencies, depend on the mesh.", "Tunnelling between branches is in the conductivity, and is left out of the shares of the heat and of the medians. Tunnelling isn't calculated again for any figure in grains, with one isotope or without four-phonon scattering.", "The grains' walls are taken to scatter every phonon.", "Wavevectors q are in the reciprocal axes of the conventional cell.", "The remaining notes are on the crystal's structure and ground state.", "The gap in r²SCAN is typically 20 to 30% too narrow, by our tests."], "structure": {"cell": {"a": 4.876, "c": 13.212}, "sites": [["Ga", "6c", 0, 0, 0.1043], ["Al", "6c", 0, 0, 0.3971], ["O", "9d", 0.3165, 0, 0], ["O", "9e", 0.7055, 0, 0.5]], "relaxed_in": "r²SCAN", "starting_structure": "an ordered model of a disordered alloy, made by putting other elements into a structure from the Materials Project or the Crystallography Open Database and relaxing it with the learned potential PET-OMat"}, "values": {"conductivity_W_per_m_K": 6.8, "conductivity_by_axis_W_per_m_K": {"a": 6.5, "b": 6.5, "c": 7.4}, "isotopically_pure_conductivity_W_per_m_K": 6.8, "conductivity_in_100_nm_grains_W_per_m_K": 5.1, "lattice_thermal_diffusivity_mm2_per_s": 1.7, "isochoric_heat_capacity_MJ_per_m3_K": 4.11, "heat_carriers": {"median_free_path_nm": 23, "median_speed_km_per_s": 4.6, "median_lifetime_ps": 4.3, "percent_of_heat_capacity_that_carries_half_the_heat": 0.51}, "frequency_below_which_heat_is_carried_cm-1": {"50%": 96, "90%": 355}, "percent_of_heat_by_frequency_cm-1": {"0 to 50": 9, "50 to 100": 42, "100 to 150": 22, "150 to 200": 7, "200 to 250": 5, "250 to 300": 3, "300 to 350": 2, "350 to 400": 2, "400 to 450": 3, "450 to 500": 2, "over 500": 4}, "percent_of_heat_by_branch": {"1": 17, "2": 33, "3": 30, "4": 2, "5": 2, "6": 2, "7 to 30": 14}, "modes_that_carry_the_most_heat": [{"branch": 3, "at": "q = (1/11, 0, 0)", "equivalent_wavevectors": 6, "frequency_cm-1": 66, "speed_km_per_s": 9.1, "lifetime_ps": 15, "percent_of_heat": 8.6}, {"branch": 3, "at": "q = (0, 0, 1/3)", "equivalent_wavevectors": 2, "frequency_cm-1": 74, "speed_km_per_s": 8.5, "lifetime_ps": 23, "percent_of_heat": 5.1}, {"branch": 2, "at": "q = (1/11, 0, 1/3)", "equivalent_wavevectors": 6, "frequency_cm-1": 59, "speed_km_per_s": 5.2, "lifetime_ps": 25, "percent_of_heat": 4.6}, {"branch": 2, "at": "q = (1/11, 0, 0)", "equivalent_wavevectors": 6, "frequency_cm-1": 36, "speed_km_per_s": 5.1, "lifetime_ps": 22, "percent_of_heat": 3.9}, {"branch": 2, "at": "q = (0, 1/11, 1/3)", "equivalent_wavevectors": 6, "frequency_cm-1": 57, "speed_km_per_s": 5.1, "lifetime_ps": 18, "percent_of_heat": 3.1}, {"branch": 1, "at": "q = (1/11, 0, 0)", "equivalent_wavevectors": 6, "frequency_cm-1": 33, "speed_km_per_s": 4.6, "lifetime_ps": 18, "percent_of_heat": 2.6}, {"branch": 3, "at": "q = (1/11, 0, 1/3)", "equivalent_wavevectors": 6, "frequency_cm-1": 96, "speed_km_per_s": 8.2, "lifetime_ps": 5.4, "percent_of_heat": 2.5}, {"branch": 2, "at": "q = (1/11, 1/11, 1/3)", "equivalent_wavevectors": 12, "frequency_cm-1": 76, "speed_km_per_s": 4.6, "lifetime_ps": 9.3, "percent_of_heat": 2.2}], "heat_capacity_weighted_anharmonic_linewidth_percent_of_frequency": 3.0, "cubic_forces_at_classical_thermal_displacements_percent_of_harmonic": 17, "four_phonon_percent_of_heat_carrying_phonons_scattering": 7, "tunnelling_percent_of_conductivity": 13}, "ground_state": {"method": "r²SCAN", "program": "dft", "energy_above_hull_meV_per_atom": 20, "magnetic_order": "none"}, "notes_on_the_results": {"notes": ["The conductivity would be 7% higher without four-phonon scattering, and unchanged in the relaxation-time approximation.", "Our own correction for the longest sound waves, which phono3py's mesh samples poorly, gives 13% of the conductivity.", "A separate calculation of its harmonic spectrum, by frozen waves, found no imaginary mode at its own wavevectors."]}, "run_times": {"this_property": ["Drawing of randomly displaced supercells: 2 s on 4 vCPUs (Intel Xeon).", "r²SCAN single point, 146 runs: from 7 s (30 atoms, 9 k-points) to 24 s (50 atoms, 12 k-points) on 4 vCPUs (AMD EPYC), summing to 37 min.", "r²SCAN DFPT permittivity and Born charges with their ground state (10 atoms, 100 k-points, 100-point k-mesh for the density and further k-points of its own for the field's response): 13 s on 4 vCPUs (AMD EPYC).", "phono3py and FourPhonon, phonon Boltzmann transport with three-phonon scattering and randomly sampled four-phonon processes, after a fit of force constants to given forces (10 atoms, 1,089 three-phonon q-points): 4.8 min on 16 vCPUs (Intel Xeon).", "Together these used 3.7 vCPU-hours."]}}